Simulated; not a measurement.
{"formula": "RbBaScSi3O9", "space_group": "P2_1/c", "property": "point defect", "of": {"defect": "P on Si's site", "site": ["Si", "4e", 0.3698, 0.7357, 0.058]}, "method": {"name": "HSE06 supercell at one k-point, with the atoms held where r²SCAN left them after a search in PBEsol, and corrected for its size", "program": "VASP 6.6.1, with our DFT code for the band gap and the permittivities, and pydefect 0.10.1 for the correction"}, "notes": ["Only the nearest neighbours are listed, so longer bonds may be left out.", "The remaining notes are on the crystal's structure and ground state.", "The gap in r²SCAN is typically 20 to 30% too narrow, by our tests."], "caution": "Some of these results are doubtful; see the notes after them.", "structure": {"cell": {"a": 6.97, "b": 10.226, "c": 13.758, "beta": 120.36}, "sites": [["Rb", "4e", 0.1648, 0.0537, 0.4207], ["Ba", "4e", 0.1711, 0.0588, 0.9122], ["Sc", "4e", 0.4777, 0.5039, 0.7343], ["Si", "4e", 0.1155, 0.2482, 0.6229], ["Si", "4e", 0.2503, 0.7465, 0.816], ["Si", "4e", 0.3698, 0.7357, 0.058], ["O", "4e", 0.0092, 0.2478, 0.2067], ["O", "4e", 0.0998, 0.7149, 0.0048], ["O", "4e", 0.1939, 0.1072, 0.1107], ["O", "4e", 0.2408, 0.6297, 0.7364], ["O", "4e", 0.2793, 0.1275, 0.6536], ["O", "4e", 0.3014, 0.6069, 0.295], ["O", "4e", 0.4097, 0.706, 0.9498], ["O", "4e", 0.44, 0.6132, 0.5899], ["O", "4e", 0.4945, 0.1252, 0.352]], "relaxed_in": "r²SCAN", "starting_structure": "a measured one from the Crystallography Open Database"}, "values": {"host_band_gap_eV": 6.5, "stable_charges": [1, -1], "transition_levels": [{"charges": "+1/-1", "above_valence_band_eV": 5.3, "below_conduction_band_eV": 1.2}]}, "ground_state": {"method": "r²SCAN", "program": "our DFT code", "energy_above_hull_meV_per_atom": 0, "magnetic_order": "none"}, "notes_on_the_results": {"notes": ["Charges from +1 to −1 were calculated, in a supercell of 120 atoms whose images lie 12.4 Å apart. There, at one mean-value k-point, away from Γ, VASP relaxed 14 defect structures with PBEsol, and then, with r²SCAN, the best at each charge that the defect held. A relaxation stops, often at its first step in the second functional, once it is predicted to gain under 4 meV more in the first or 8 meV in the second, and that gain is counted. One that runs out of steps may have up to 50 meV left. The size correction (after Kumagai and Oba) uses a static permittivity of 8.5 to 10.1 by axis. Of three sites it is on the one that is lowest at a charge of +1, by 0.05 and 0.09 eV in PBEsol. Its other charges were started only there, and on another site its levels may differ.", "VASP then ran HSE06 on four of the defect's structures and on the perfect cell, with the atoms held. Those are the states that were stable in r²SCAN or might become so, and the hybrid hasn't tested any other charge. The valence-band top is the perfect cell's highest level, moved by r²SCAN's step from its k-point to the true top, and the gap of 6.5 eV is HSE06's by our DFT code.", "As the Fermi level rises through the gap, the defect's charge goes from +1 to −1. (+1/−1) lies 5.30 eV above the valence-band top and 1.20 eV below the conduction-band bottom. It takes more than one electron at once (negative U), and there the charge 0 lies 1.12 eV higher by a hydrogen-like estimate.", "Counting from the valence-band top, the study from r²SCAN's energies, in the same gap, has (+1/−1) at 5.22 eV.", "At a charge of +1, it has 4 O at 1.49 to 1.59 Å, where Si had 4 O at 1.59 to 1.67 Å. At a charge of −1, it has 3 O at 1.54 to 1.63 Å, where Si had 4 O at 1.59 to 1.67 Å (of which 1 O is now 3.38 Å away), and lies 1.3 Å off the site, and 3 O atoms have moved 0.6 to 0.7 Å off their sites.", "HSE06 often makes so wide a gap too narrow, by a few tenths of an eV or, in the widest, by over 2 eV, so levels may lie further from one edge or both than is given, and one just inside the true gap may be missed."], "on_the_method": {"known_error": "Twenty donors' levels were 0.13 eV from measured ones on average, but the eight deeper than 0.1 eV were 0.3 off and the worst 1.2."}}, "run_times": {"this_property": ["Our DFT code, r²SCAN single point (60 atoms, 12 k-points): 15 s on 16 vCPUs (Intel Xeon).", "Our DFT code, HSE06 single point with band energies (60 atoms, 8 k-points, bands at 1 k-point): 5.2 min on 32 vCPUs (Intel Xeon).", "Our DFT code, r²SCAN single point with band energies (60 atoms, 36 k-points, bands at 4 k-points): 16 s on 16 vCPUs (AMD EPYC).", "Our DFT code, r²SCAN DFPT Γ-point phonons, permittivity and Born charges with their ground state (60 atoms, 12 k-points, further k-points of its own for the field's response): 4.9 min on 16 vCPUs (Intel Xeon).", "pydefect, finite-size charge corrections, 21 runs: 2 to 3 s each on 4 vCPUs, summing to 45 s.", "Its runs, timed or not, include those on the perfect crystal, and the semilocal search for the defect's structures."]}}